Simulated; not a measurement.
{"formula": "CH7F5N4Zr", "space_group": "Pnma", "property": "band gap", "method": {"name": "HSE06, without phonons or spin–orbit coupling, but for the values that name the coupling", "program": "dft"}, "notes": ["HSE06's band edges were sought on its k-mesh, at points where the ground state's bands lie at or near their edges, and where its own levels pointed to a narrower gap. So a place that symmetry doesn't fix is usually taken from those bands, and is only rough.", "Coordinates of k are in the reciprocal axes of the conventional cell."], "values": {"band_gap_eV": 6.11, "gap_type": "indirect", "valence_top_at": "zone-boundary point k = (0.5, 0, 0)", "conduction_bottom_at": "near k = (0.29, 0.5, 0)", "least_direct_gap_eV": 6.14, "least_direct_gap_at": "near k = (0.33, 0.42, 0.17)", "band_gap_with_spin_orbit_eV": 6.11}, "structure": {"cell": {"a": 6.622, "b": 6.698, "c": 15.903}, "sites": [["Zr", "4c", 0.0704, 0.25, 0.2072], ["C", "4c", 0.1105, 0.25, 0.5546], ["N", "4c", 0.0031, 0.25, 0.6257], ["N", "4c", 0.0156, 0.25, 0.4812], ["N", "4c", 0.2922, 0.25, 0.8781], ["N", "4c", 0.3107, 0.25, 0.5593], ["H", "4c", 0.072, 0.25, 0.6826], ["H", "4c", 0.093, 0.25, 0.4267], ["H", "4c", 0.3777, 0.25, 0.6163], ["H", "4c", 0.3987, 0.25, 0.5071], ["H", "4c", 0.3629, 0.25, 0.0197], ["H", "8d", 0.241, 0.1286, 0.8463], ["F", "4c", 0.0726, 0.25, 0.0832], ["F", "4c", 0.2548, 0.25, 0.3221], ["F", "4c", 0.3798, 0.25, 0.1822], ["F", "8d", 0.0577, 0.5438, 0.2177]], "relaxed_in": "r²SCAN+rVV10", "starting_structure": "a measured one from the Crystallography Open Database"}, "ground_state": {"method": "r²SCAN+rVV10", "program": "dft", "energy_above_hull_meV_per_atom": 76, "band_gap_eV": 4.96, "magnetic_order": "none"}, "notes_on_the_results": {"notes": ["Spin–orbit coupling doesn't change the gap in r²SCAN on this structure, and so is taken not to change HSE06's."], "on_the_method": {"known_error": "In our tests on 19 halides to which it gave over 6 eV, HSE06 was 2 eV narrower than the measured gap on average."}}, "run_times": {"this_property": ["HSE06 single point with band energies (72 atoms, 8 k-points, bands at 6 k-points): 48 s on 16 vCPUs (AMD EPYC).", "r²SCAN single point, 2 runs (72 atoms): 12 s (18 k-points) and 20 s (60 k-points) on 16 vCPUs (AMD EPYC).", "r²SCAN single point with band energies, 3 runs (72 atoms, 18 k-points): from 13 s (bands at 7 k-points) to 26 s (bands at 34 k-points) on 16 vCPUs (AMD EPYC), summing to 64 s.", "r²SCAN+SOC single point with band energies (72 atoms, 18 k-points, with a search for the band edges over many further k-points): 58 s on 16 vCPUs (AMD EPYC).", "Together these used 54 vCPU-minutes.", "Of these, the runs added for a study of the band edges with spin–orbit coupling (methods run: r²SCAN, r²SCAN+SOC) used 41 vCPU-minutes.", "A calculation may also rest on runs that weren't added for it."]}}